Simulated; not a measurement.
{"material": "amorphous Hf₇₄Si₂₆ oxide", "family": "amorphous high-κ oxides", "design": {"base": "Hf", "second": "Si", "second_percent": 26, "third": null, "third_percent": 0, "fourth": null, "fourth_percent": 0, "nitrogen": 0}, "nominal_atomic_percent": {"Hf": 24.67, "O": 66.67, "Si": 8.67}, "method": "One cell of this glass, which learned potentials quenched from the melt and DFT then relaxed. One cell's values scatter about the glass's. Springs kept the hot anions from pairing. So fast a quench leaves more disorder than a real glass has, and the composition may really crystallise or unmix. VASP then calculated the cells in r²SCAN+rVV10 at one k-point, without spin. A learned potential proposes how the ions follow a strain or a field, and directions in which it slides are pinned. That can leave one cell's modulus a fifth too high. The moduli are Voigt's averages, an upper bound. Neighbours are counted within 1.32 times the cation's usual distance to its three nearest anions, and their means are over the cations. The mean bond length averages each kind of bond's median. The formation energy is from the elements' crystals and molecules, with no correction. The electrons' responses are plain r²SCAN's. The spectrum is of independent electrons on a finer mesh, with the empty bands raised by HSE06's shift. Tauc's line is fitted where α is 30,000 to 200,000 per cm, and no gap is given where it ends well below the cells' lowest transitions. The index is at 633 nm, from ε∞ in a finite field, with that spectrum's dispersion.", "check_against_measurements": {"summary": "Against measurements on dense films and bulk glasses of oxides and oxynitrides, this method's mean error, and its root-mean-square error in a change, were: density 1% low and 5% (45 cases); Young's modulus 18% low and 21% (29 cases); index 1% high and 3% (34 cases); dielectric constant κ 3% low and 37% (76 cases); Tauc gap 13% low and 23% (31 cases, and 1 with no value). Over amorphous materials of all sorts, they were 1% high and 2% for 50 bond lengths, and 1% high and 13% for 53 coordination numbers. No formation energy or thermal conductivity was compared.", "properties": {"density": {"bar": "met", "least_change_taken_as_resolved": "12%"}, "Young's modulus": {"bar": "missed, with an error in a change of 21% (23% among films), against a bar of 11% and 64% for predicting no change", "least_change_taken_as_resolved": "26%"}, "refractive index": {"bar": "missed, with an error in a change of 4.1% among films, against a bar of 3.5% and 19% for predicting no change", "least_change_taken_as_resolved": "7%"}, "dielectric constant κ": {"bar": "missed, with an error in a change of 37% (45% among films), against a bar of 15% and 90% for predicting no change", "least_change_taken_as_resolved": "57%"}, "Tauc gap": {"bar": "missed, with an error in a change of 23%, against a bar of 9% and 39% for predicting no change", "least_change_taken_as_resolved": "26%"}, "mean bond length": {"bar": "missed, with an error in a change of 2.7% among films, against a bar of 2% and 22% for predicting no change", "least_change_taken_as_resolved": "4%"}, "mean coordination number": {"bar": "missed, with an error in a change of 13% (15% among films), against a bar of 10% and 69% for predicting no change", "least_change_taken_as_resolved": "17%"}}}, "atoms_in_the_cell": {"Hf": 25, "O": 68, "Si": 9}, "density_g_per_cm3": 7.379, "youngs_modulus_gpa": 113.642, "mean_coordination": 5.618, "mean_bond_length_angstrom": 2.009, "formation_energy_ev_per_atom": -3.487, "bulk_modulus_gpa": 97.835, "shear_modulus_gpa": 43.494, "failures": [], "structure_from_the_learned_potential": {"cubic_cell_side_angstrom": 10.965, "positions_angstrom": {"Hf": [[0.407, 3.193, 9.465], [2.164, 6.264, 9.675], [4.693, 1.031, 9.532], [10.454, 4.681, 6.952], [0.144, 7.707, 7.618], [2.368, 2.638, 1.603], [9.39, 10.916, 3.325], [6.047, 9.208, 4.467], [10.958, 5.168, 1.074], [8.531, 6.973, 5.82], [0.926, 5.401, 4.132], [8.672, 7.038, 2.201], [7.768, 2.268, 8.89], [2.746, 4.03, 7.322], [1.545, 10.014, 5.431], [8.913, 3.647, 4.066], [8.221, 2.2, 1.087], [5.112, 6.663, 0.662], [6.106, 6.049, 3.949], [7.468, 10.068, 9.776], [3.269, 6.949, 5.862], [5.611, 6.718, 8.377], [8.478, 5.414, 9.764], [4.955, 3.083, 4.106], [7.385, 1.158, 5.563]], "O": [[4.052, 10.457, 8.451], [6.57, 6.795, 2.07], [5.27, 1.333, 5.476], [0.751, 3.335, 0.486], [3.865, 7.723, 1.85], [9.378, 6.395, 7.999], [8.117, 5.592, 3.846], [3.861, 2.12, 7.855], [0.17, 9.985, 7.143], [0.896, 3.21, 7.407], [1.081, 5.822, 7.805], [8.698, 5.651, 0.792], [10.673, 3.958, 5.024], [4.273, 8.101, 7.287], [1.348, 8.581, 2.076], [5.567, 9.877, 2.686], [1.71, 8.133, 6.282], [9.313, 3.486, 2.173], [5.868, 2.761, 9.77], [4.77, 4.762, 0.42], [1.111, 7.895, 9.262], [3.724, 2.164, 2.938], [3.875, 2.332, 0.15], [6.161, 8.833, 8.714], [6.776, 6.887, 6.685], [10.271, 7.397, 0.716], [6.461, 0.565, 8.634], [9.991, 0.976, 1.6], [2.333, 6.877, 3.852], [4.077, 6.977, 9.874], [1.601, 0.876, 1.28], [7.543, 7.892, 4.205], [9.132, 1.623, 4.515], [9.469, 3.4, 8.308], [6.706, 6.571, 10.134], [7.538, 0.487, 2.04], [2.277, 5.188, 5.66], [8.694, 0.5, 7.059], [0.011, 9.945, 0.297], [0.108, 10.562, 4.26], [9.647, 9.001, 2.454], [5.834, 4.637, 5.6], [9.118, 9.557, 8.83], [3.464, 2.979, 5.606], [7.306, 9.232, 0.652], [4.895, 7.475, 4.692], [8.439, 4.711, 6.125], [8.287, 0.941, 10.345], [8.179, 3.504, 10.456], [1.697, 6.015, 0.559], [4.816, 4.835, 3.2], [6.828, 4.866, 8.269], [1.437, 4.18, 2.69], [7.072, 2.71, 6.968], [2.912, 9.302, 4.045], [10.557, 6.449, 5.716], [10.533, 5.025, 10.004], [2.308, 4.142, 9.343], [7.688, 10.463, 4.469], [5.78, 9.975, 6.309], [2.783, 0.41, 6.062], [5.604, 0.013, 0.146], [9.155, 8.754, 6.426], [3.987, 5.667, 7.501], [6.304, 2.831, 1.423], [0.127, 1.286, 10.011], [10.427, 6.088, 2.901], [7.007, 2.759, 4.2]], "Si": [[6.959, 4.334, 6.729], [5.266, 3.255, 0.274], [2.689, 8.161, 2.876], [5.048, 9.472, 7.666], [10.899, 8.727, 1.34], [6.435, 10.397, 1.446], [0.213, 0.573, 0.498], [9.512, 10.088, 7.332], [3.866, 1.545, 6.299]]}}, "structure_relaxed_by_dft": {"cubic_cell_side_angstrom": 10.931, "positions_angstrom": {"Hf": [[0.397, 3.177, 9.416], [2.147, 6.228, 9.653], [4.667, 1.021, 9.509], [10.434, 4.673, 6.919], [0.14, 7.701, 7.618], [2.354, 2.633, 1.583], [9.36, 10.878, 3.327], [6.007, 9.21, 4.484], [10.896, 5.129, 1.076], [8.512, 6.971, 5.786], [0.927, 5.408, 4.103], [8.623, 7.033, 2.179], [7.773, 2.209, 8.851], [2.756, 4.008, 7.286], [1.545, 9.992, 5.438], [8.906, 3.668, 4.043], [8.202, 2.185, 1.083], [5.1, 6.641, 0.661], [6.084, 6.053, 3.963], [7.424, 10.006, 9.776], [3.247, 6.929, 5.844], [5.589, 6.688, 8.353], [8.46, 5.383, 9.724], [4.96, 3.082, 4.041], [7.389, 1.193, 5.542]], "O": [[3.998, 10.4, 8.481], [6.548, 6.741, 2.064], [5.284, 1.326, 5.411], [0.733, 3.304, 0.469], [3.865, 7.727, 1.839], [9.343, 6.391, 7.967], [8.103, 5.607, 3.849], [3.905, 2.119, 7.81], [0.175, 9.974, 7.145], [0.897, 3.203, 7.37], [1.084, 5.816, 7.784], [8.667, 5.619, 0.784], [10.655, 3.958, 5.0], [4.231, 8.061, 7.278], [1.341, 8.558, 2.061], [5.518, 9.867, 2.703], [1.685, 8.11, 6.259], [9.311, 3.49, 2.15], [5.886, 2.734, 9.744], [4.747, 4.735, 0.412], [1.105, 7.879, 9.26], [3.704, 2.144, 2.914], [3.869, 2.31, 0.137], [6.125, 8.782, 8.696], [6.739, 6.842, 6.619], [10.223, 7.365, 0.698], [6.434, 0.531, 8.612], [9.968, 0.972, 1.606], [2.339, 6.868, 3.836], [4.062, 6.939, 9.84], [1.611, 0.864, 1.235], [7.494, 7.889, 4.179], [9.126, 1.636, 4.502], [9.433, 3.413, 8.274], [6.687, 6.552, 10.114], [7.522, 0.472, 2.048], [2.252, 5.165, 5.643], [8.685, 0.559, 7.099], [10.923, 9.908, 0.277], [0.107, 10.512, 4.258], [9.616, 8.973, 2.449], [5.82, 4.604, 5.564], [9.079, 9.51, 8.813], [3.475, 2.977, 5.557], [7.273, 9.158, 0.697], [4.868, 7.474, 4.687], [8.42, 4.689, 6.101], [8.254, 0.899, 10.337], [8.2, 3.457, 10.418], [1.69, 5.974, 0.572], [4.781, 4.848, 3.184], [6.81, 4.865, 8.246], [1.415, 4.158, 2.677], [7.032, 2.702, 6.964], [2.9, 9.292, 4.044], [10.524, 6.444, 5.692], [10.513, 5.016, 9.959], [2.307, 4.113, 9.31], [7.666, 10.443, 4.485], [5.72, 9.954, 6.324], [2.807, 0.409, 6.052], [5.611, 10.924, 0.142], [9.109, 8.771, 6.398], [3.993, 5.629, 7.462], [6.283, 2.815, 1.436], [0.089, 1.275, 9.956], [10.381, 6.079, 2.888], [7.016, 2.77, 4.157]], "Si": [[6.937, 4.326, 6.707], [5.258, 3.234, 0.266], [2.687, 8.159, 2.862], [4.993, 9.436, 7.673], [10.86, 8.693, 1.323], [6.404, 10.354, 1.466], [0.205, 0.565, 0.481], [9.482, 10.084, 7.333], [3.892, 1.547, 6.251]]}}, "run_times": ["melt and quench on the learned potential PET-MAD-S 1.6, 6 runs (99 to 102 atoms): 3,770 to 7,107 s each on 4 vCPUs (AMD EPYC, Intel Xeon).", "r²SCAN+rVV10 relaxation in VASP, 6 runs (99 to 102 atoms): 357 to 834 s each on 16 vCPUs (AMD EPYC, Intel Xeon).", "r²SCAN response to a field in VASP, 4 runs (99 to 102 atoms): 1,188 to 1,568 s each on 16 vCPUs (AMD EPYC, Intel Xeon).", "r²SCAN+rVV10 force constants in VASP, 4 runs (99 to 102 atoms): 499 to 598 s each on 16 vCPUs (AMD EPYC, Intel Xeon).", "r²SCAN+rVV10 elastic constants in VASP, 6 runs (99 to 102 atoms): 722 to 1,341 s each on 16 vCPUs (AMD EPYC, Intel Xeon).", "HSE06 levels in VASP, 4 runs (99 to 102 atoms): 224 to 333 s each on 16 vCPUs (AMD EPYC, Intel Xeon).", "r²SCAN optical spectrum in VASP, 4 runs (99 to 102 atoms): 424 to 1,072 s each on 16 vCPUs (AMD EPYC, Intel Xeon)."]}